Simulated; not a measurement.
{"formula": "Y2NiSb4", "space_group": "P-4m2", "property": "electric field gradients and quadrupole couplings", "method": {"name": "r²SCAN+rVV10", "program": "our DFT code", "known_error": "In our tests on 74 crystals, 83 quadrupole couplings of various elements lay typically 10% from the measured ones, and within 25% four times in five, though small ones can be far off."}, "notes": ["The gradients are for atoms at rest. Vzz is the tensor's principal value of largest size. A coupling is the size of eQVzz/h, for the isotope's tabulated quadrupole moment Q (Stone, IAEA, INDC(NDS)-0833, 2021). A site's number counts its element's sites in the structure's order.", "Spin–orbit coupling is left out, which can move the gradients at and beside Sb. In our tests it moved some heavy elements' by next to nothing, and Bi's in Bi₂Se₃ by over half.", "The gradient at Ni is less sure than the known error says. In our repeats of gradients over 0.3 × 10²¹ V/m² that passed our other checks, our DFT code's and VASP's sizes differed by over a quarter at 17 of 48 sites of Ni and 12 of 44 of Ir, against 4% of all others."], "caution": "Some of these results are doubtful; see the notes after them.", "values": {"sites": {"Y": {"Vzz_1e21_V_per_m2": -0.89, "asymmetry": 0.37}, "Ni": {"Vzz_1e21_V_per_m2": 0.9, "asymmetry": 0.0, "isotope": "61Ni", "quadrupole_coupling_size_MHz": 3.54, "highest_NQR_line_MHz": 1.77}, "Sb1": {"Vzz_1e21_V_per_m2": -34.5, "asymmetry": 0.0, "Vzz_axis": "along c", "isotope": "121Sb", "quadrupole_coupling_size_MHz": 453, "highest_NQR_line_MHz": 136}, "Sb2": {"Vzz_1e21_V_per_m2": -37.1, "asymmetry": 0.0, "Vzz_axis": "along c", "isotope": "121Sb", "quadrupole_coupling_size_MHz": 487, "highest_NQR_line_MHz": 146}, "Sb3": {"Vzz_1e21_V_per_m2": 9.49, "asymmetry": 0.48, "Vzz_axis": "along c", "isotope": "121Sb", "quadrupole_coupling_size_MHz": 125, "highest_NQR_line_MHz": 35.9}}}, "structure": {"cell": {"a": 4.294, "c": 9.349}, "sites": [["Y", "2g", 0, 0.5, 0.2347], ["Ni", "1a", 0, 0, 0], ["Sb", "1c", 0.5, 0.5, 0.5], ["Sb", "1d", 0, 0, 0.5], ["Sb", "2g", 0, 0.5, 0.8715]], "relaxed_in": "r²SCAN+rVV10", "starting_structure": "a calculated one, made by putting other elements into a structure from the Materials Project or the Crystallography Open Database and relaxing it with the learned potential PET-OMat"}, "ground_state": {"method": "r²SCAN+rVV10", "program": "our DFT code", "energy_above_hull_meV_per_atom": 33, "magnetic_order": "none"}, "notes_on_the_results": {"notes": ["By Löwdin's projections, Sb1's p orbital along the axis of Vzz holds 1.40 electrons, and the two across it 1.02 each on average; Sb2's p orbital along the axis of Vzz holds 1.40 electrons, and the two across it 1.00 each on average; Sb3's p orbital along the axis of Vzz holds 1.19 electrons, and the two across it 1.27 each on average. These counts move charge from anions to cations, so they compare only between sites with like neighbours, and to about 0.03 electron. In our tests such counts followed large changes of a gradient, but not always those of about 10%.", "At Y and Ni, a coarser mesh of k-points may change the gradient by up to a quarter, or by 0.04 × 10²¹ V/m² where it is small."]}, "run_times": {"this_property": ["Our DFT code, r²SCAN+rVV10 single point with electric field gradients, 2 runs (7 atoms): 14 s (1,152 k-points) and 24 s (2,352 k-points) on 16 vCPUs (AMD EPYC).", "Our DFT code, r²SCAN+rVV10 single point (7 atoms, 512 k-points): 34 s on 4 vCPUs (AMD EPYC).", "Together these used 12 vCPU-minutes."]}}